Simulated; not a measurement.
{"formula": "BaMg2Al2N4", "space_group": "Cm", "property": "elastic stiffness", "method": {"name": "r²SCAN, from the stresses under strains of about 1% with the atoms relaxed, at 0 K", "program": "dft", "known_error": "In our tests of r²SCAN on semiconductors and insulators without moments, the bulk modulus was typically 6% from the measured one (167 crystals), and the shear modulus 4%, mostly too high (57)."}, "notes": ["The constants are the independent ones, in Voigt's notation, with x along a and y in the plane of a and b.", "The first three moduli are a polycrystal's, as Hill's means of Reuss's and Voigt's bounds, and they give the sound speeds and the Debye temperature. The hydrostatic bulk modulus is a single crystal's, in the limit of zero pressure. The minimum conductivity is Cahill's estimate of what vibrations alone would carry in the same solid fully disordered, at high temperature, and isn't the crystal's.", "An elastically stable crystal can still have unstable vibrations.", "The remaining notes are on the crystal's structure and ground state.", "The gap in r²SCAN is typically 20 to 30% too narrow, by our tests."], "caution": "The crystal's structure or ground state is in some doubt; see the notes after the results.", "structure": {"cell": {"a": 11.581, "b": 3.387, "c": 8.254, "beta": 134.47}, "sites": [["Ba", "2a", 0, 0, 0], ["Mg", "2a", 0.1838, 0, 0.8214], ["Mg", "2a", 0.3785, 0, 0.5513], ["Al", "2a", 0.6459, 0, 0.4567], ["Al", "2a", 0.8155, 0, 0.1887], ["N", "2a", 0.2256, 0, 0.6176], ["N", "2a", 0.4151, 0, 0.2161], ["N", "2a", 0.6161, 0, 0.8714], ["N", "2a", 0.7601, 0, 0.357]], "relaxed_in": "r²SCAN", "starting_structure": "a calculated one, made by putting other elements into a structure from the Materials Project or the Crystallography Open Database and relaxing it with the learned potential PET-OMat"}, "values": {"bulk_modulus_GPa": 137, "shear_modulus_GPa": 94.4, "young_modulus_GPa": 230, "poisson_ratio": 0.22, "elastically_stable": true, "elastic_constants_GPa": {"C11": 235, "C12": 87.2, "C13": 73.7, "C22": 272, "C23": 89.1, "C33": 228, "C44": 103, "C55": 106, "C66": 108, "C15": -14.7, "C25": 0.1, "C35": 10.0, "C46": 1.9}, "density_g_per_cm3": 4.25, "hydrostatic_bulk_modulus_GPa": 136, "bulk_modulus_bounds_GPa": [136, 137], "shear_modulus_bounds_GPa": [93.1, 95.8], "universal_anisotropy_index": 0.15, "bulk_over_shear_modulus": 1.45, "young_moduli_along_x_y_z_GPa": [194, 221, 187], "linear_compressibilities_along_x_y_z_per_TPa": [2.68, 1.91, 2.77], "longitudinal_sound_speed_km_per_s": 7.86, "transverse_sound_speed_km_per_s": 4.71, "mean_sound_speed_km_per_s": 5.21, "debye_temperature_K": 663, "minimum_lattice_thermal_conductivity_W_per_m_K": 1.8}, "ground_state": {"method": "r²SCAN", "program": "dft", "energy_above_hull_meV_per_atom": 6, "magnetic_order": "none"}, "notes_on_the_results": {"notes": ["The remaining notes are on the crystal's structure and ground state.", "The crystal lies 6 meV per atom above another structure of this formula, one from our own calculations in space group P4/m."]}, "run_times": {"this_property": ["r²SCAN relaxation in a fixed cell for the elastic constants, 9 runs (9 atoms, 160 k-points): from 9 s (1 step) to 20 s (5 steps) on 16 vCPUs (AMD EPYC), summing to 2.0 min."]}}